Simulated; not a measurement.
{"material": "amorphous Zr₅₄Hf₃₈Ba₈ oxide", "nominal_atomic_percent": {"Ba": 2.74, "Hf": 13.01, "O": 65.75, "Zr": 18.49}, "how_its_cells_were_made": "The learned potential PET-MAD-S 1.6 cooled 6 melts of about 100 atoms (starting temperature 4300 to 4500 K) at 94 to 99 K/ps, with its pressure corrected to DFT's, to 45% of their starting temperature, and then to 300 K in a few ps. VASP, in r²SCAN+rVV10 without spin, then relaxed each glass's atoms and volume at 0 K. Springs kept the hot anions from pairing. So fast a quench leaves more disorder than a real glass has, and the composition may really crystallise or unmix.", "cell": "Number 4 of 6. One cell's values scatter about the glass's.", "atoms_in_the_cell": {"Ba": 3, "Hf": 13, "O": 65, "Zr": 18}, "structure": {"method": "A learned potential's quench, last relaxed in r²SCAN+rVV10 by our DFT code.", "cubic_cell_side_angstrom": 10.843, "positions_angstrom": {"Ba": [[6.16, 10.65, 0.93], [2.51, 1.99, 2.22], [5.45, 7.33, 4.89]], "Hf": [[0.19, 4.11, 6.94], [7.95, 9.96, 4.28], [6.42, 1.07, 7.38], [7.97, 4.22, 7.54], [0.18, 1.7, 4.74], [10.29, 7.97, 2.11], [4.23, 9.21, 7.89], [1.74, 9.72, 4.89], [10.67, 1.94, 9.63], [10.29, 8.93, 9.88], [7.7, 3.21, 10.56], [4.88, 0.1, 4.56], [5.61, 3.3, 2.71]], "O": [[1.0, 7.91, 8.65], [6.84, 0.71, 5.12], [1.3, 9.14, 0.09], [5.05, 1.38, 3.01], [3.54, 9.16, 9.75], [2.9, 0.67, 4.97], [1.16, 2.49, 8.15], [9.4, 0.49, 5.21], [7.89, 6.2, 4.64], [4.02, 3.93, 1.63], [0.7, 0.21, 3.41], [10.15, 2.31, 3.06], [9.48, 8.57, 8.07], [6.33, 2.61, 0.88], [3.0, 1.98, 10.31], [8.06, 8.6, 10.01], [5.34, 10.06, 6.39], [10.09, 6.13, 3.16], [3.42, 5.73, 5.89], [7.49, 2.61, 6.54], [3.79, 7.61, 0.76], [9.77, 9.62, 1.03], [9.36, 8.59, 3.77], [0.89, 0.34, 6.28], [6.23, 3.55, 4.67], [1.29, 4.37, 2.58], [6.15, 9.51, 3.58], [1.47, 3.07, 5.6], [8.22, 0.44, 2.74], [9.59, 3.34, 8.47], [3.34, 10.41, 1.26], [10.16, 7.05, 10.81], [6.07, 5.04, 7.07], [1.41, 5.19, 8.09], [1.09, 8.54, 3.36], [6.88, 2.47, 8.9], [0.72, 0.92, 0.39], [5.94, 10.37, 8.81], [7.47, 5.09, 9.34], [3.54, 3.4, 7.65], [2.25, 5.46, 10.75], [8.17, 8.73, 6.0], [8.18, 0.05, 7.58], [3.46, 6.56, 3.07], [5.87, 7.79, 7.77], [4.45, 4.71, 9.94], [9.06, 1.77, 0.1], [9.37, 5.52, 6.84], [3.09, 0.16, 8.16], [5.99, 6.71, 10.6], [6.1, 5.42, 2.3], [0.66, 3.55, 10.58], [1.26, 7.04, 1.46], [2.89, 8.65, 6.39], [3.51, 6.97, 8.45], [4.75, 1.79, 6.25], [8.88, 4.8, 0.76], [3.73, 3.76, 4.16], [3.54, 9.35, 3.89], [7.79, 3.41, 2.87], [8.15, 7.24, 1.77], [10.68, 10.79, 8.88], [0.75, 5.87, 5.53], [9.72, 3.14, 5.53], [0.26, 8.54, 5.94]], "Zr": [[0.43, 5.15, 1.01], [2.76, 8.54, 2.18], [9.64, 7.01, 5.22], [8.14, 5.41, 2.82], [4.68, 3.91, 5.97], [2.36, 5.23, 4.09], [8.05, 2.31, 4.56], [4.5, 5.73, 1.05], [2.27, 7.46, 10.16], [5.39, 6.0, 8.78], [1.86, 6.93, 7.02], [2.5, 10.82, 10.32], [10.02, 0.73, 1.81], [10.03, 10.16, 6.91], [8.06, 6.67, 10.74], [2.59, 3.77, 9.49], [7.43, 9.05, 8.07], [2.68, 1.61, 6.86]]}}, "density": {"method": "The volume that VASP's r²SCAN+rVV10 gave after the learned potential's quench.", "known_error": "It was 4% from the measured density (root mean square) in 45 oxide glasses and dense films.", "g_per_cm3": 7.05}, "thermal_conductivity": {"method": "Calculated by the harmonic theory of Allen and Feldman, in r²SCAN+rVV10 without spin, by our plane-wave PAW DFT code. That relaxed the cell's atoms again at its volume, to 0.003 eV/Å, and found its force constants by perturbation theory, at 500 eV and Γ. They were interpolated to 4×4×4 wavevectors, with the long-ranged forces of the Born charges. A mode's diffusivity sums its couplings to the others by the heat flux, and we gave that sum's delta function a Gaussian's standard deviation of 1.1 meV, which is four spacings of the lower half of the modes. The modes have Bose–Einstein statistics, and the structure is frozen at every temperature. Anharmonicity, the long free paths of sound waves, any electrons' heat and a film's interfaces are left out.", "known_error": "It usually reads low, and it failed its check on films. For about 55 bulk oxide glasses at room temperature, it gave a median 0.8 of the measured value, and 0.65 to 1.1 for eight in ten. About a quarter of those were measured as diffusivities, which we multiplied by our own heat capacities. For 19 oxide and nitride films the median was 0.8 too, but that range was 0.5 to 1.6, and it predicted the changes between one laboratory's films no better than assuming none. In–Zn and In–Ga–Zn oxides read 0.45 to 0.75, and no oxide of Hf or Zr could be checked. Other temperatures are nearly unchecked, and the cold values can be much lower still, as Si₃N₄'s was at 100 K.", "at_300_k_w_per_m_k": 0.84, "along_x_y_and_z_at_300_k_w_per_m_k": [0.82, 0.812, 0.888], "by_temperature_w_per_m_k": {"100 K": 0.4, "150 K": 0.565, "200 K": 0.688, "250 K": 0.777, "300 K": 0.84, "400 K": 0.918, "500 K": 0.961, "600 K": 0.987}}, "dielectric_response": {"method": "Perturbation theory in r²SCAN+rVV10 by our DFT code, on a shifted 2×2×2 mesh, with the ions' part from the harmonic modes at Γ. One soft mode can dominate that part in a cell.", "known_error": "These weren't themselves checked against measurements. In 356 oxide cells both constants were a median 2% above those of a method in VASP, whose static constant erred by about 25% against measured oxides. That one was 1.6 to 1.8 times too high for five of nine films with much La or Zr, and only 0.4 to 0.6 of the four highest measured constants, those of Nb₂O₅, SrTa₂O₆, LaLuO₃ and a bismuth borate.", "electronic_dielectric_constant": 4.49, "static_dielectric_constant": 24.9, "mean_born_charges_e": {"Ba": 2.86, "Hf": 4.98, "O": -2.54, "Zr": 5.09}}, "run_times": ["r²SCAN+rVV10 relaxation, perturbation theory with a field and Allen–Feldman sums in our DFT code (99 atoms): 645 s on 16 vCPUs (AMD EPYC)."]}